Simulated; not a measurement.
{"formula": "HfO2", "space_group": "Pca2_1", "property": "point defect", "of": {"defect": "Hf vacancy"}, "method": {"name": "r²SCAN supercell at one k-point, searched from several starting structures in PBEsol, relaxed in VASP, given its energies by single points in our DFT code, corrected for its size, and set against HSE06's band edges, with VASP's changes of energy in a larger supercell of 192 atoms", "program": "VASP 6.6.1 for the supercells' structures, with our DFT code for their energies, our DFT code for the band edges and the permittivity, and pydefect 0.10.1 for the correction", "known_error": "This sort of defect wasn't checked systematically, but donors' levels deeper than 0.1 eV were 0.4 eV from measured ones on average, and anion vacancies' 0.6 eV, and localised holes were up to 0.8 eV too deep; formation energies were 0.5 eV off for Schottky and Frenkel pairs, nearly all in halides, and a like calculation of neutral oxygen vacancies was 0.8 eV off; those tests had no larger supercell. All those tests but the oxygen vacancies' had VASP's energies for the supercells, and not our DFT code's. The cells weren't relaxed again in our DFT code, which would usually change the energies only slightly. A capture's relaxation and emission peak are more sensitive to that."}, "notes": ["Charges from +4 to −4 were calculated, in a supercell of 96 atoms whose images lie 10.5 Å apart. There, at one mean-value k-point, away from Γ, VASP relaxed 97 defect structures with PBEsol, and then, with r²SCAN, the best at each charge that the defect held. A relaxation stops, often at its first step in the second functional, once it is predicted to gain under 4 meV more in the first or 8 meV in the second, and that gain is counted. One that runs out of steps may have up to 50 meV left. The size correction (after Kumagai and Oba) uses a static permittivity of 19 to 24 by axis.", "At a charge of −2 or above, the vacancy's holes can bond the anions around it in many ways. So further starting structures brought those anions together, or moved one towards the empty site. The most promising new structures, if any, were also relaxed in r²SCAN, and count where it finds them clearly lower. A still lower one isn't ruled out.", "The remaining notes are on the crystal's structure and ground state.", "The gap in r²SCAN is typically 20 to 30% too narrow, by our tests."], "caution": "Some of these results are doubtful; see the notes after them.", "structure": {"cell": {"a": 5.247, "b": 5.031, "c": 5.06}, "sites": [["Hf", "4a", 0.0325, 0.233, 0], ["O", "4a", 0.133, 0.43, 0.3602], ["O", "4a", 0.2321, 0.9611, 0.7499]], "relaxed_in": "r²SCAN", "starting_structure": "a calculated one from the Materials Project"}, "values": {"host_band_gap_eV": 6.08, "stable_charges": null, "transition_levels": [{"charges": "+3/+2", "above_valence_band_eV": null, "below_conduction_band_eV": null}, {"charges": "+2/+1", "above_valence_band_eV": null, "below_conduction_band_eV": null}, {"charges": "+1/0", "above_valence_band_eV": 1.33, "below_conduction_band_eV": 4.76}, {"charges": "0/-1", "above_valence_band_eV": 1.36, "below_conduction_band_eV": 4.72}, {"charges": "-1/-3", "above_valence_band_eV": 1.73, "below_conduction_band_eV": 4.35}, {"charges": "-3/-4", "above_valence_band_eV": 2.0, "below_conduction_band_eV": 4.08, "kind": "hole localised at the defect"}], "formation_energy_with_fermi_level_at_valence_band_top_eV": {"+3": 4.18, "+2": null, "+1": 5.54, "0": 6.87, "-1": 8.23, "-2": 9.98, "-3": 11.69, "-4": 13.69}, "formation_energy_with_fermi_level_in_mid_gap_eV": 1.53, "growth_for_these_energies": {"favours_the_defect": "most", "chemical_potentials_from_elements_at_0_K_eV": {"Hf": -9.14}, "in_equilibrium_with": ["O₂ gas at 1000 K and 1 bar"]}, "opposite_growth": {"chemical_potentials_from_elements_at_0_K_eV": {"Hf": -0.07}, "in_equilibrium_with": ["solid Hf₆O (structure by analogy)"], "adds_to_formation_energy_eV": 9.08}, "unpaired_electrons": {"+3": 1, "+1": 1, "0": 0, "-1": 1, "-3": 1, "-4": 0}}, "ground_state": {"method": "r²SCAN", "program": "our DFT code", "energy_above_hull_meV_per_atom": 20, "magnetic_order": "none"}, "notes_on_the_results": {"notes": ["Aligned by the mean electrostatic potential, HSE06's valence-band top lies 0.71 eV below r²SCAN's, and its conduction-band bottom 0.47 eV above r²SCAN's, whose gap is 4.90 eV with the supercell's settings. These values leave out spin–orbit coupling, which narrows the ground state's gap by 0.05 eV. Unless it is said below, a deep level stays put while those edges move, so its depth changes by that edge's shift.", "The formation energies and levels are from single points in our DFT code with r²SCAN, at the same k-point, on the structures that VASP relaxed: the perfect cell's and the defect's at charges of +4, +3, +2, +1, 0, −1, −2, −3 and −4, and also as the trapped hole distorts it. The elements' energies are our DFT code's too, as the chemical potentials are. The structures, the spins, the orbitals that decide which states count, the changes in the larger supercell and the relaxation that follows a capture are VASP's. So are r²SCAN's own gap and band edges above, and the energy by which the perfect crystal traps a carrier, which therefore compares only roughly with the energies here.", "With r²SCAN, VASP also relaxed the states that are stable or nearly so in a larger supercell, of 192 atoms whose images lie 14.3 Å apart, and corrected them likewise. That changed their energies by +0.11 eV at +3, +0.07 eV at +1, −0.01 eV at 0, +0.02 eV at −1, +0.04 eV at −2, +0.04 eV at −3, 0.00 eV at −3 with the hole trapped and +0.11 eV at −4. The results include those changes, while the structures, the relaxation that follows a capture and any other state's energy are the first cell's. Counting from the valence-band top, the first cell alone gave (+3/+1) unsettled at 0.70 eV; (+1/−1) at 1.37 eV; (−1/−2) at 1.73 eV; (−2/−3) at 1.75 eV; (−3/−4) at 1.89 eV. A still larger cell might move (−3/−4) and the formation energy by up to as much again, either way.", "The level (+2/+1) isn't given: a further electron may well be held like the one before it, but this method can't show how deeply. Whatever that state's energy, the charges +3 and +1 cross 0.68 eV above the valence-band top and 5.41 eV below the conduction-band bottom. The charge of +1 may not be stable at all, since the state at a charge of +2 may lie lower. The level (−1/−3) takes more than one electron at once, but there the charge −2 lies 0.02 eV higher, so near that a negative U isn't shown. At the level (−3/−4) the hole is localised on a single O (one with 2 Hf neighbours). Its energy is taken from the orbital that it empties, in the distorted cell with that orbital filled, since r²SCAN would spread it out, and moves with the valence-band top from r²SCAN to HSE06.", "At a charge of −4, its 7 nearest O (at first 2.03 to 2.24 Å away) move about 0.2 Å outwards. At a charge of −1, with one unpaired electron and 86% of the atoms' spin on two O, one O atom nearby moves 1.1 Å, and then has 1 O at 1.37 Å. At a charge of 0, one O atom nearby moves 2.0 Å, into the empty site, and then has 2 O at 1.47 Å. At a charge of +1, with one unpaired electron and 79% of the atoms' spin on two O, one O atom nearby moves 2.0 Å, into the empty site, and then has 2 O at 1.33 to 1.42 Å. At a charge of +3, with one unpaired electron and 84% of the atoms' spin on two O, one O atom nearby moves 1.7 Å towards the site, and then has 2 O at 1.44 to 1.49 Å, while one other O atom moves 1.1 Å, and 5 atoms have between them formed 3 O–O bonds of 1.37 to 1.49 Å. At a charge of −3 the defect has the localised hole. 67% of its orbital is on one O, with 16% on another O nearby. The first O's 2 bonds to Hf, of 1.96 Å, lengthen by between 0.12 and 0.15 Å. The O moves 0.24 Å relative to those neighbours.", "No figures are given for its capture of an electron at a charge of −3, since the larger supercell changed the energies of the two charges, but the atoms' relaxation between them was calculated only in the smaller one.", "These further numbers aren't settled. States at a charge of +4 and +2 aren't counted, since this method can't put a further, loosely held hole on the same footing as the trapped first one. If they are counted, then by r²SCAN's own states, at +4, +3, +2, +1, 0, −1, −2, −3 and −4, without the trapped one, (+4/+3) lies 0.15 eV above the valence-band top, and the metastable (+3/+2) lies 1.10 eV above the valence-band top.", "There is only a bound on the energy at a charge of +2, so the levels on either side aren't settled. By this method a hole also traps itself in the perfect crystal, by 0.57 eV, so no more than the rest of its depth binds it to the defect.", "These numbers aren't settled, and are only for information. The charges that came out stable are +3, +1, 0, −1, −3 and −4. With the Fermi level at the valence-band top, the formation energy came out at 10.02 eV or less at a charge of +2. A bound isn't a run's energy, but that of the next charge with a weakly bound carrier added. Counted from the valence-band top, the runs put the level (+3/+1) at 0.68 eV.", "O₂ is taken as no richer than at 1000 K and 1 bar, and all else is at 0 K. With the Fermi level less than 2.66 eV below the conduction-band bottom its energy is below zero, so it would form until it had pushed the Fermi level back.", "The size correction reaches 2.1 eV in the first supercell, so the energy at a charge of −4 is less sure. The charge 0 is stable by only 0.02 eV, which is within this method's error, so it may not be stable at all. Only the nearest neighbours are listed, so longer bonds may be left out. HSE06 often makes so wide a gap too narrow, by a few tenths of an eV or, in the widest, by over 2 eV, so levels may lie further from one edge or both than is given, and one just inside the true gap may be missed. The edges' error also passes into the formation energies of charged states, and of those with a shallow or localised carrier.", "The remaining notes are on the crystal's structure and ground state.", "The crystal lies 20 meV per atom above another structure of this formula, a measured one (COD 1528988) in space group P2_1/c."]}, "run_times": {"this_property": ["Our DFT code, r²SCAN single point, 12 runs: from 13 s (12 atoms, 96 k-points) to 3.7 min (95 atoms, 1 k-point, spin-polarised, charged cell) on 4 vCPUs, summing to 24 min.", "Our DFT code, HSE06 single point with band energies (12 atoms, 36 k-points, bands at 10 k-points): 60 s on 16 vCPUs (AMD EPYC).", "Our DFT code, r²SCAN single point with band energies, 2 runs (12 atoms, 128 k-points): 17 s (bands at 4 k-points) and 42 s (bands at 18 k-points) on 4 vCPUs.", "Our DFT code, r²SCAN DFPT Γ-point phonons, permittivity and Born charges with their ground state (12 atoms, 96 k-points, further k-points of its own for the field's response): 32 s on 16 vCPUs (AMD EPYC).", "pydefect, finite-size charge corrections, 103 runs: 2 to 4 s each on 4 vCPUs, summing to 4.2 min.", "Its runs, timed or not, include those on the perfect crystal, and any on an element, but not those behind its hull of competing phases."]}}